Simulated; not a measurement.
{"formula": "Bi2O2(SeO3)", "space_group": "Aem2", "property": "the electronic and static permittivities, Born charges and optical vibrations at Γ", "method": {"name": "the dielectric response, starting from the crystal as relaxed in HSE06+D3", "program": "our DFT code", "run_in": "HSE06+D3", "by_quantity": ["birefringence: HSE06+D3, of the electrons alone, at long wavelengths; in size", "refractive index: HSE06+D3, of the electrons alone, at long wavelengths"], "in_general": "Perturbation theory gives the electronic permittivity and, except in most magnets, the Born charges. Where it can't take the ground state's functional, another stands in. Harmonic vibrations give the ions' part. Against measurements, r²SCAN's electronic permittivity was typically 5% off (HSE06's 2%), at worst 31% high or 66% low, and the top frequency 3%. Across 120 crystals, r²SCAN's static permittivity was typically 4% off below 20, and 21% above. Our DFT code gives the electrons' response and force constants. A repeat uses VASP. Our own scripts take slopes where runs give only forces or Berry phases, impose symmetry and sum rules, find the modes, and apply Gonze and Lee's formulas.", "caveats": ["Our DFT code calculated the response to a field and the vibrations at Γ by perturbation theory in HSE06+D3, for the relaxed crystal. The force constants come from a coarser k-mesh than usual, and are corrected by the change that r²SCAN shows between the two. The field's k-mesh was a little too coarse. So the response is corrected by two thirds of the change that r²SCAN shows from that mesh to a converged one, since HSE06's electronic permittivity changed by about that share in our tests.", "Those differ slightly, which adds to the error of any difference between the runs, and can by itself fail a check."]}, "caution": "Some of these results are doubtful; see the notes after them.", "structure": {"cell": {"a": 11.319, "b": 16.158, "c": 5.437}, "sites": [["Bi", "4c", 0.1203, 0.25, 0], ["Bi", "4c", 0.3778, 0.25, 0.4704], ["Bi", "8d", 0.1107, 0.0851, 0.4637], ["Se", "8d", 0.3607, 0.0853, 0.9569], ["O", "4a", 0, 0, 0.2532], ["O", "4c", 0.2052, 0.25, 0.3597], ["O", "8d", 0.0134, 0.1617, 0.1905], ["O", "8d", 0.2343, 0.0531, 0.0884], ["O", "8d", 0.302, 0.1556, 0.757], ["O", "8d", 0.4222, 0.1463, 0.1748]], "relaxed_in": "HSE06+D3", "starting_structure": "a measured one from the Crystallography Open Database"}, "values": {"electronic_permittivity": 4.49, "static_permittivity": null, "refractive_index": 2.118, "birefringence": 0.106, "lowest_optical_vibration_at_Γ_in_cm⁻¹": 24, "highest_vibration_at_Γ_without_the_longitudinal_shift_in_cm⁻¹": 858, "highest_vibration_at_Γ_with_the_longitudinal_shift_in_cm⁻¹": 861}, "notes_on_the_results": {"notes": ["Our DFT code calculated the response to a field and the vibrations at Γ by perturbation theory in HSE06+D3, for the relaxed crystal. The force constants come from a coarser k-mesh than usual, and are corrected by the change that r²SCAN shows between the two. The field's k-mesh was a little too coarse. So the response is corrected by two thirds of the change that r²SCAN shows from that mesh to a converged one, since HSE06's electronic permittivity changed by about that share in our tests. Uncorrected, its mean is 4.42.", "Electronic permittivity ε∞, with the ions held: 4.27 along a, 4.47 along b and 4.72 along c, with a mean of 4.49. Well below the gap and above the vibrations, the mean gives a refractive index of 2.118, and the birefringence is 0.106. Light that passes straight through the layers has indices of 2.114 and 2.173, which differ by 0.058.", "Born charges in e, as means over directions, with their range over an element's sites: Bi +4.02 to +4.63, Se +3.02, O −2.71 to −2.15.", "The static permittivity is too unsure to count as a result. It rests on a polar vibration so soft, at 24 cm⁻¹, that a small error in the forces would change it by more than a fifth. As calculated, the static permittivity would be 13.1 along a, 86.5 along b and 29.0 along c, with a mean of 42.9. The polar vibrations' mean frequency, weighted by what each adds and taken over inverse squares, is only roughly 30 cm⁻¹.", "Optical vibrations at Γ, without the longitudinal shift, run from 24 to 858 cm⁻¹, and number 93. The lowest one's kinetic energy is 67% Bi and 24% O, and the highest one's 90% O and 10% Se. With the field that a long polar wave brings, the highest frequency in any direction is 861 cm⁻¹."], "on_the_method": {"caveats": ["The static permittivity is too unsure to count as a result. It rests on a polar vibration so soft, at 24 cm⁻¹, that a small error in the forces would change it by more than a fifth."]}}, "run_times": {"this_calculation": ["Our DFT code, HSE06+D3 DFPT Γ-point phonons with their ground state (32 atoms, 6 k-points): 45 min on 16 vCPUs (AMD EPYC).", "Our DFT code, r²SCAN DFPT Γ-point phonons with their ground state, 2 runs (32 atoms): 98 s (6 k-points) and 4.6 min (24 k-points) on 16 vCPUs (Intel Xeon).", "Our DFT code, HSE06 single point (32 atoms, 6 k-points): 40 s on 16 vCPUs (Intel Xeon).", "Our DFT code, HSE06 DFPT permittivity and Born charges with their ground state (32 atoms, 6 k-points): 12 min on 16 vCPUs (AMD EPYC).", "Our DFT code, r²SCAN DFPT permittivity and Born charges with their ground state (32 atoms, 6 k-points): 2.9 min on 16 vCPUs (Intel Xeon).", "Our DFT code, r²SCAN DFPT permittivity and Born charges with their ground state (32 atoms, 24 k-points, further k-points of its own for the field's response): 2.4 min on 16 vCPUs (Intel Xeon).", "Together these used 19 vCPU-hours."]}}